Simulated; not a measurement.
{"formula": "CaVF6", "space_group": "P-1", "property": "magnetic ordering temperature, exchange couplings and magnons", "method": {"name": "r²SCAN+U (U = 1 eV on V) fit to collinear orders' energies, with a classical Monte Carlo", "program": "The DFT code and UppASD 6.0.2", "known_error": "On oxides and fluorides with a U it was mostly too low, and came within a quarter of the measured ordering temperature for 7 of 9 in our first test but only 1 of 11 in a second, where it gave 0.1 to 2 times the measured one, and it was far too high for a ferromagnetic iodide."}, "notes": ["These values belong to the calculated collinear order, which may well not be the real one, and another order would have others.", "The couplings are from the energies of collinear orders, with the relaxed crystal held. 20 runs were made, in cells of up to 32 atoms. The k-meshes have 24 to 60 points.", "The Curie–Weiss temperature is much rougher than an ordering temperature, and can have the wrong sign where couplings compete.", "A coupling's neighbours are the number of such pairs that an atom of its first site has, on average.", "With the same couplings, quantum spins S would have mean-field and Curie–Weiss temperatures (S + 1)/S times as large as these classical ones.", "With a U the couplings and magnons may still be too strong. Classical spins order too low, which can hide that in the temperature.", "The remaining notes are on the crystal's structure and ground state.", "The crystal's structure is within 0.1 Å of space group R-3.", "In our tests on five chlorides and bromides, the gap in r²SCAN with a U was up to 1.5 eV too narrow. We have tested no fluoride, whose gap may be several eV too narrow.", "r²SCAN+U can choose the wrong magnetic order, or give one to a crystal that really has none.", "A U can give moments to a compound with one d electron that really has none, as it does the metal SrVO₃, and VO₂, whose ions really pair.", "With a U, an order of the d orbitals can distort a crystal far more than it really does."], "caution": "The crystal's structure or ground state is in some doubt; see the notes after the results.", "structure": {"cell": {"a": 5.362, "b": 5.362, "c": 5.699, "alpha": 62.13, "beta": 62.45, "gamma": 60.53}, "sites": [["Ca", "1a", 0, 0, 0], ["V", "1h", 0.5, 0.5, 0.5], ["F", "2i", 0.1669, 0.3909, 0.7204], ["F", "2i", 0.2789, 0.8379, 0.2733], ["F", "2i", 0.3843, 0.7168, 0.7278]], "relaxed_in": "r²SCAN+U (U = 1 eV on V)", "starting_structure": "a calculated one from the Materials Project"}, "values": {"curie_temperature_K": 0.66, "mean_field_temperature_K": 0.87, "curie_weiss_temperature_K": 0.87, "model_keeps_the_order": true, "magnon_bandwidth_meV": 0.72, "spin_wave_stiffness_meV_Å2": 2.1, "exchange_stiffness_pJ_per_m": 0.01, "mean_spins_with_what_they_induce_μB": {"V": 1.0}, "chief_couplings": [{"pair": "V–V", "distance_Å": 5.36, "neighbours": 4, "J_meV": 0.03}, {"pair": "V–V", "distance_Å": 5.4, "neighbours": 2, "J_meV": 0.01}, {"pair": "V–V", "distance_Å": 5.7, "neighbours": 2, "J_meV": 0.02}, {"pair": "V–V", "distance_Å": 5.71, "neighbours": 2, "J_meV": 0.03}, {"pair": "V–V", "distance_Å": 5.74, "neighbours": 2, "J_meV": 0.0}, {"pair": "V–V", "distance_Å": 7.83, "neighbours": 2, "J_meV": 0.0}]}, "ground_state": {"method": "r²SCAN+U", "program": "dft", "energy_above_hull_meV_per_atom": 0, "magnetic_order": "ferromagnetic", "kind_of_order_is_decided_in_this_method": false}, "notes_on_the_results": {"notes": ["They are fitted to E = −Σ J e·e over pairs of unit vectors, so a positive J favours parallel spins. There are 7 couplings, out to 7.8 Å, which take in those of longer bonds. The fit misses the energies by 0.00 meV per spin, where those energies span 0.17 meV per spin.", "All of one atom's couplings add up to: V +0.23 meV.", "In the model this order is stable against every small turn, so no spiral, canting or other order lies lower.", "The magnons are from linear spin-wave theory without anisotropy. Their stiffness is the geometric mean of three principal values that run from 1.2 to 3.1 meV Å².", "The remaining notes are on the crystal's structure and ground state.", "The crystal's relaxation began in space group R-3 with 8 atoms in the primitive cell, and didn't keep that symmetry.", "The magnetic order is undecided, since the lowest states are too close to rank with confidence.", "The gap depends on the order: in r²SCAN+U and on the same k-points, another state, with opposed spins and no net moment, has a gap that is 0.07 eV wider."]}, "run_times": {"this_property": ["r²SCAN+U single point, 6 runs (16 atoms, 36 k-points, spin-polarised): 17 to 21 s each on 4 vCPUs (AMD EPYC), summing to 1.9 min.", "r²SCAN+U single point, 14 runs (spin-polarised): from 9 s (16 atoms, 48 k-points) to 24 s (32 atoms, 24 k-points) on 16 vCPUs (AMD EPYC), summing to 3.2 min.", "UppASD, classical Heisenberg Monte Carlo temperature scan with the model's ground state and spin waves (1 spin and 7 couplings per cell, supercells of some thousands of spins): 16 s on 16 vCPUs (AMD EPYC).", "Together these used 63 vCPU-minutes."]}}